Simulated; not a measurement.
{"formula": "Y2TiO5", "space_group": "Pnma", "property": "point defect", "of": {"defect": "Mg on Y's site", "site": ["Y", "4c", 0.1158, 0.25, 0.2232]}, "method": {"name": "HSE06 supercell at one k-point, with the atoms held where r²SCAN left them after a search in PBEsol, and corrected for its size", "program": "VASP 6.6.1, with our DFT code for the band gap and the permittivities, and pydefect 0.10.1 for the correction", "known_error": "Only two deep acceptors' levels were checked, which were 0.06 and 0.13 eV deeper than measured; it binds localised holes less deeply than our study in r²SCAN, by up to 2 eV in the widest gaps."}, "notes": ["VASP then ran HSE06 on six of the defect's structures and on the perfect cell, with the atoms held. Those are the states that were stable in r²SCAN or might become so, and the hybrid hasn't tested any other charge. The valence-band top is the perfect cell's highest level, moved by r²SCAN's step from its k-point to the true top, and the gap of 5.2 eV is HSE06's by our DFT code.", "This Mg has no valence electron left to give once the defect's charge is −1, so at +1 the further holes are on the host's atoms, some of which may have formed a new bond. Only the nearest neighbours are listed, so longer bonds may be left out.", "In such a compound of Ti, HSE06's gap may be too wide as well as too narrow, and the levels' depths err with it.", "The remaining notes are on the crystal's structure and ground state.", "In a wide-gap oxide of Ti, V, Nb, Ta, Mo or W, the gap in r²SCAN is typically 0 to 15% below the measured edge of absorption, by our tests."], "caution": "Some of these results are doubtful; see the notes after them.", "structure": {"cell": {"a": 10.34, "b": 3.687, "c": 11.242}, "sites": [["Y", "4c", 0.1158, 0.25, 0.2232], ["Y", "4c", 0.1363, 0.25, 0.5563], ["Ti", "4c", 0.1735, 0.25, 0.8809], ["O", "4c", 0.0063, 0.25, 0.846], ["O", "4c", 0.2248, 0.25, 0.0429], ["O", "4c", 0.256, 0.25, 0.7299], ["O", "4c", 0.2653, 0.25, 0.3836], ["O", "4c", 0.4944, 0.25, 0.1052]], "relaxed_in": "r²SCAN", "starting_structure": "a calculated one from the Materials Project"}, "values": {"host_band_gap_eV": 5.19, "stable_charges": null, "transition_levels": [{"charges": "+2/+1", "above_valence_band_eV": null, "below_conduction_band_eV": null}, {"charges": "+1/-1", "above_valence_band_eV": null, "below_conduction_band_eV": null}]}, "ground_state": {"method": "r²SCAN", "program": "our DFT code", "energy_above_hull_meV_per_atom": 0, "magnetic_order": "none"}, "notes_on_the_results": {"notes": ["Charges from +3 to −1 were calculated, in a supercell of 96 atoms whose images lie 10.3 Å apart. There, at one mean-value k-point, away from Γ, VASP relaxed 15 defect structures with PBEsol, and then, with r²SCAN, the best at each charge that the defect held. A relaxation stops, often at its first step in the second functional, once it is predicted to gain under 4 meV more in the first or 8 meV in the second, and that gain is counted. One that runs out of steps may have up to 50 meV left. The size correction (after Kumagai and Oba) uses a static permittivity of 12.9 to 17.0 by axis. Of two sites it is on the one that is lowest at a charge of −1, by 0.18 eV in PBEsol. Its other charges were started only there, and on another site its levels may differ.", "The study in r²SCAN has these doubts. The energy at a charge of +3 turns on whether one of its orbitals shifts with a band edge from r²SCAN to HSE06, so neither that nor its levels are settled. The closed shell at a charge of +1 came out unstable beside a stable open one, from whose structure it wasn't started. So a lower form or spin of it may have been missed, and its energy and levels aren't settled. By this method a hole also traps itself in the perfect crystal, by 0.65 eV, so no more than the rest of its depth binds it to the defect. Whether a charge more positive than +2 is stable isn't known, since that turns on an energy that this method can't give. The hybrid ran only on its structures, so a level beside a charge of +1 isn't settled here either.", "As the Fermi level rises through the gap, the defect's charge seems to go from +2 to +1, then −1. (+2/+1) isn't settled, and came out 0.78 eV above the valence-band top and 4.41 eV below the conduction-band bottom. (+1/−1) isn't settled, and came out 1.03 eV above the valence-band top and 4.16 eV below the conduction-band bottom. It takes more than one electron at once, but there the charge 0 lies 0.01 eV higher, so near that a negative U isn't shown.", "Counting from the valence-band top, the study from r²SCAN's energies, in the same gap, has (+3/+2) at 0.11 eV; (+2/0) unsettled at 0.70 eV; (0/−1) at 1.25 eV. That study's energy at a charge of 0 isn't plain r²SCAN's, whose self-interaction tends to spread a carrier. The trapped hole's energy is taken from its orbital, as calculated in the same structure without that carrier. Not all of that study's levels are settled.", "At a charge of −1, it has 6 O at 2.16 to 2.29 Å, where Y had 7 O at 2.27 to 2.38 Å (of which 1 O is now 2.68 Å away). At a charge of +1, it has 5 O at 1.98 to 2.30 Å, where Y had 7 O at 2.27 to 2.38 Å (of which 2 O are now 2.63 Å away), and lies 0.4 Å off the site, and one O atom has moved 1.3 Å off its site. At a charge of +2, with one unpaired electron and 80% of the atoms' spin on two O, it has 6 O at 1.97 to 2.42 Å, where Y had 7 O at 2.27 to 2.38 Å (of which 1 O is now 2.65 Å away), and lies 0.5 Å off the site, and one O atom has moved 1.3 Å towards the defect's site.", "At a charge of +2, HSE06 leaves a force of 2.1 eV/Å, net of any in the perfect cell, on an atom, so that state might gain up to some tenths of an eV by relaxing. With self-interaction taken out, the study in r²SCAN traps a hole 1.25 eV from the valence-band top, at a charge of 0. Methods can differ by half an eV or more on such a carrier, even on one structure."]}, "run_times": {"this_property": ["Our DFT code, r²SCAN single point (32 atoms, 24 k-points): 18 s on 4 vCPUs (AMD EPYC).", "Our DFT code, HSE06 single point with band energies (32 atoms, 12 k-points, bands at 3 k-points): 1.8 min on 16 vCPUs (AMD EPYC).", "Our DFT code, r²SCAN single point with band energies (32 atoms, 48 k-points, bands at 4 k-points): 40 s on 4 vCPUs (AMD EPYC).", "Our DFT code, r²SCAN DFPT Γ-point phonons, permittivity and Born charges with their ground state (32 atoms, 24 k-points, further k-points of its own for the field's response): 83 s on 16 vCPUs (AMD EPYC).", "pydefect, finite-size charge corrections, 29 runs: 2 to 5 s each on 4 vCPUs, summing to 82 s.", "Its runs, timed or not, include those on the perfect crystal, and the semilocal search for the defect's structures."]}}